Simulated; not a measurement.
{"formula": "La2AlP3", "space_group": "C2/c", "property": "band gap", "method": {"name": "HSE06, without phonons or spin–orbit coupling, but for the values that name the coupling", "program": "dft", "known_error": "In our tests on 150 semiconductors to which it gave 1 to 4 eV, HSE06 missed the measured gap by 0.3 eV on average, and was up to about 1 eV too narrow in ionic ones."}, "notes": ["Coordinates of k are in the reciprocal axes of the conventional cell."], "values": {"band_gap_eV": 1.07, "gap_type": "indirect", "valence_top_at": "Γ", "conduction_bottom_at": "zone-boundary point k = (0, 1, 0)", "least_direct_gap_eV": 1.31, "least_direct_gap_at": "Γ", "band_gap_with_spin_orbit_eV": 1.06}, "structure": {"cell": {"a": 6.441, "b": 12.911, "c": 14.133, "beta": 94.57}, "sites": [["La", "8f", 0.2312, 0.21, 0.342], ["La", "8f", 0.2459, 0.1008, 0.9276], ["Al", "8f", 0.2261, 0.4967, 0.8433], ["P", "4e", 0, 0.0167, 0.25], ["P", "4e", 0, 0.3964, 0.25], ["P", "8f", 0.1908, 0.3165, 0.8694], ["P", "8f", 0.2335, 0.1029, 0.5234]], "relaxed_in": "r²SCAN", "starting_structure": "a calculated one from the Alexandria database"}, "ground_state": {"method": "r²SCAN", "program": "dft", "energy_above_hull_meV_per_atom": 95, "band_gap_eV": 0.87, "magnetic_order": "none"}, "notes_on_the_results": {"notes": ["The gap with spin–orbit coupling is HSE06's, less the 0.01 eV that the coupling takes from the gap in r²SCAN on this structure."]}, "run_times": {"this_property": ["HSE06 single point with band energies (24 atoms, 30 k-points, bands at 6 k-points): 32 s on 32 vCPUs (AMD EPYC).", "r²SCAN+SOC single point with band energies (24 atoms, 30 k-points, with a search for the band edges over many further k-points): 50 s on 16 vCPUs (AMD EPYC).", "Together these used 30 vCPU-minutes.", "Of these, the runs added for a study of the band edges with spin–orbit coupling (methods run: r²SCAN+SOC) used 13 vCPU-minutes.", "A calculation may also rest on runs that weren't added for it."]}}